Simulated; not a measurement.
{"formula": "Ho2Ti3Si4", "space_group": "P4_12_12", "property": "Bader charges", "method": {"name": "r²SCAN, with Bader's analysis of the density", "program": "our DFT code", "known_error": "In our tests on ten compounds of lanthanides with 4f in the core, our DFT code's charge on the lanthanide was 0.03 to 0.08 e higher than VASP's, and no other element's differed by more."}, "notes": ["Sites are numbered by element in the order of the structure's list, and are given only where an element's atoms differ by 0.05 e or more.", "A Bader charge is not an oxidation state: in a salt it's usually smaller, and in an alloy it also counts how the atoms share the space.", "Our own script averages the atoms' charges, and gives any maximum of the density on a bond between two like atoms of a non-metal or metalloid to those atoms.", "Electrons between the atoms, as in an electride, count as an atom's unless the density has a maximum there.", "The remaining notes are on the crystal's structure and ground state.", "Ho is calculated as trivalent, with its 4f electrons held in the core, so their moment and levels are left out. Its PAW file is pslibrary's, regenerated with an added f projector that was set by agreement with VASP.", "r²SCAN can give a metal moments that are too large, or that the real one lacks, and can choose the wrong order."], "structure": {"cell": {"a": 7.027, "c": 12.892}, "sites": [["Ho", "8b", 0.0005, 0.3407, 0.0338], ["Ti", "4a", 0.6719, 0.6719, 0], ["Ti", "8b", 0.008, 0.1527, 0.6241], ["Si", "8b", 0.0474, 0.7092, 0.9358], ["Si", "8b", 0.1305, 0.2043, 0.8167]], "relaxed_in": "r²SCAN", "starting_structure": "a measured one from the Crystallography Open Database"}, "values": {"mean_charges_e": {"Ho": 1.44, "Ti": 1.21, "Si": -1.62}, "charges_of_unlike_sites_e": {"Ti1": 1.17, "Ti2": 1.23}, "mean_basin_volumes_Å3": {"Ho": 15.9, "Ti": 11.5, "Si": 23.2}}, "ground_state": {"method": "r²SCAN", "program": "our DFT code", "energy_above_hull_meV_per_atom": 0, "magnetic_order_without_4f_moments": "ferromagnetic"}, "run_times": {"this_property": ["Our DFT code, r²SCAN single point with Bader charges (36 atoms, 150 k-points, spin-polarised): 2.4 min on 16 vCPUs (AMD EPYC)."]}}